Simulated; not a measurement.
{"formula": "La2NiO4", "space_group": "P4_2/ncm", "property": "orbital make-up of the electronic states", "method": {"name": "r²SCAN+U (U = 2.4 eV on Ni), with Löwdin's projections of the states", "program": "our DFT code", "known_error": "In our tests on eleven compounds of Cr to Ni, VASP's U, which acts on other orbitals than our DFT code's, gave the d states 1 to 9 points more of the valence edge, in one made the lowest empty state another band's, and moved the d states' centre up by up to 0.4 eV and the anion's p down by up to 0.6 in the five where those were compared, while another choice of orbitals often changes a share by 10 to 60% of itself."}, "notes": ["Our DFT code projects the states on free atoms' orbitals, made orthogonal by Löwdin's method, and our own script averages over energy, so counts and shares are approximate.", "A shell's centre is the mean energy of the middle 80% of its filled states, over all its element's atoms, and its marks are the means around their 10% and 90% points. Its count includes its share of the bonds, so a formally empty shell has one too.", "What a shell has below the lowest energy that is counted, as in the 2s bands of N, O and F, is left out, so its count can be short.", "Energies are from the valence-band top, and states are counted down to −12 eV. A shell may have gaps between its marks, so its centre is a mean and needn't be a level. Weight in a distant band can pull a mark far out, and the centre too.", "The U lowers the filled states of the shell that it acts on and raises the empty ones, so these figures depend on its size.", "The shares of the highest filled and the lowest empty state are means over any states that are degenerate with them. Those within 0.3 eV can differ, since a flatter band nearby can outweigh that state.", "The rest of the states lies in shells that aren't named, such as most elements' outer s, or in no orbital, as between the atoms. Most metals' empty p shells aren't projected on, so their neighbours' counts and shares take in part of that weight.", "The d shell of La is wide enough to take in part of the neighbours' states, so its weight in the filled states can be too high.", "The f shell of La is empty in the free atom, so its count is mixed in from other states, and its weight in the filled states depends much on the projection.", "r²SCAN puts the empty f levels of La too low, so their share of the lowest empty states can be too high.", "The remaining notes are on the crystal's structure and ground state.", "In our tests on oxides of divalent Mn or Ni, the gap in r²SCAN with a U was mostly too narrow, by up to 1.8 eV.", "r²SCAN+U can choose the wrong magnetic order, or give one to a crystal that really has none."], "structure": {"origin_choice": 2, "cell": {"a": 5.549, "c": 12.434}, "sites": [["La", "8i", 0.0104, 0.0104, 0.1366], ["Ni", "4c", 0, 0, 0.5], ["O", "4a", 0.75, 0.25, 0], ["O", "4e", 0.25, 0.25, 0.4802], ["O", "8i", 0.0393, 0.0393, 0.6779]], "relaxed_in": "r²SCAN+U (U = 2.4 eV on Ni)", "starting_structure": "a measured one from the Crystallography Open Database"}, "values": {"filled_shells": {"La 5d": {"electrons_per_atom": 1.2, "centre_eV": -3.21, "lower_mark_eV": -4.8, "upper_mark_eV": -1.6}, "La 4f": {"electrons_per_atom": 0.2, "centre_eV": -2.34, "lower_mark_eV": -4.2, "upper_mark_eV": -1.1}, "Ni 3d": {"electrons_per_atom": 8.2, "centre_eV": -2.8, "lower_mark_eV": -5.2, "upper_mark_eV": -0.8}, "O 2p": {"electrons_per_atom": 4.9, "centre_eV": -2.73, "lower_mark_eV": -4.8, "upper_mark_eV": -1.1}}, "shares_within_0.3_eV_of_the_valence_band_top_percent": {"O 2p": 60, "Ni 3d": 35, "La 4f": 1, "La 5d": 1, "the rest": 4}, "shares_within_0.3_eV_of_the_conduction_band_bottom_percent": {"La 5d": 66, "La 4f": 21, "O 2p": 6, "Ni 3d": 1, "the rest": 6}, "shares_of_the_highest_filled_state_percent": {"O 2p": 65, "Ni 3d": 30, "La 4f": 1, "the rest": 3}, "shares_of_the_lowest_empty_state_percent": {"La 5d": 70, "La 4f": 16, "O 2p": 6, "Ni 3d": 1, "the rest": 7}}, "ground_state": {"method": "r²SCAN+U", "program": "our DFT code", "energy_above_hull_meV_per_atom": 10, "magnetic_order": "antiferromagnetic"}, "run_times": {"this_property": ["Our DFT code, r²SCAN+U single point with density of states (28 atoms, 75 k-points, 500-point k-mesh for the density of states, spin-polarised): 3.4 min on 16 vCPUs (AMD EPYC)."]}}